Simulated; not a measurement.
{"formula": "C4H12Cu2F4N2O4", "space_group": "C2/c", "property": "relaxed structure and formation energy", "method": {"name": "r²SCAN+rVV10", "program": "dft", "known_error": "On molecular and organic crystals with hydrogen in our tests, none with a Hubbard U, it put 14 formation energies 0.1 eV per atom below their measured enthalpies, and made volumes 5% too small, on average. Its competing phases and elements may have used any of our builds. Put on one zero, their energies agreed within 0.13 meV per atom in nine of ten, but about one magnetic run in fifty ended in another state."}, "notes": ["The hull is built from a list of measured and predicted phases of these elements, in the same method. Most of those were relaxed by a learned potential and then loosely by DFT, which in a few left the potential's cell as it was.", "In our tests the cohesive energies of 22 transition metals missed by 0.4 eV per atom on average, and a compound carries its elements' errors in proportion.", "The formation energy leaves out zero-point energy, which matters with so much hydrogen.", "The cohesive energy is relative to free atoms, and not to free molecules.", "An organic compound can lie far above the hull and still keep, since its bonds change only over high barriers.", "The groups are judged by their atoms' distances, and leave out bonds to metals.", "A label such as H1 counts that element's sites, in the structure's order.", "The formation energy is relative to N₂ molecules, H₂ molecules, fcc Cu, graphite, O₂ molecules and F₂ molecules.", "Our list of phases has no other structure of this formula, so none was compared.", "r²SCAN binds monovalent Cu in oxides too weakly against divalent Cu and the metal, by about 0.1 eV for each Cu atom in our test against measurement. So it makes Cu₂O unstable against CuO and Cu, though the real one is stable.", "Without a U, the gap in r²SCAN+rVV10 of a compound with moments on an open d shell can be several times too narrow.", "r²SCAN+rVV10 can choose the wrong magnetic order, or give one to a crystal that really has none."], "caution": "Some of these results are doubtful; see the notes after them.", "structure": {"cell": {"a": 20.537, "b": 7.503, "c": 6.484, "beta": 95.35}, "sites": [["N", "8f", 0.1848, 0.248, 0.42], ["H", "8f", 0.0408, 0.148, 0.5637], ["H", "8f", 0.0446, 0.3584, 0.5661], ["H", "8f", 0.1046, 0.1457, 0.8899], ["H", "8f", 0.1083, 0.3542, 0.8919], ["H", "8f", 0.1725, 0.0439, 0.6273], ["H", "8f", 0.2089, 0.4522, 0.228], ["Cu", "8f", 0.0804, 0.2506, 0.2339], ["C", "8f", 0.2073, 0.1359, 0.5702], ["C", "8f", 0.2275, 0.3617, 0.3501], ["O", "8f", 0.03, 0.255, 0.4777], ["O", "8f", 0.1223, 0.2475, 0.975], ["F", "8f", 0.0738, 0.0032, 0.7276], ["F", "8f", 0.0804, 0.4956, 0.7254]], "relaxed_in": "r²SCAN+rVV10", "before_relaxation": {"source": "a measured one, of the deuterated compound, from the Crystallography Open Database", "space_group": "C2/c", "cell": {"a": 21.134, "b": 7.553, "c": 6.881, "beta": 100.33}, "sites": [["N", "8f", 0.1862, 0.2452, 0.4028], ["H", "8f", 0.0475, 0.169, 0.517], ["H", "8f", 0.0498, 0.333, 0.517], ["H", "8f", 0.0996, 0.166, 0.903], ["H", "8f", 0.1017, 0.336, 0.905], ["H", "8f", 0.1778, 0.0768, 0.6119], ["H", "8f", 0.2179, 0.4162, 0.2294], ["Cu", "8f", 0.0787, 0.2508, 0.2146], ["C", "8f", 0.2068, 0.1494, 0.5628], ["C", "8f", 0.2301, 0.3462, 0.341], ["O", "8f", 0.0376, 0.2533, 0.4536], ["O", "8f", 0.1122, 0.2488, 0.9658], ["F", "8f", 0.0749, 0.0003, 0.7083], ["F", "8f", 0.0797, 0.4986, 0.7093]]}}, "values": {"formation_energy_eV_per_atom": -0.857, "energy_above_hull_meV_per_atom": 156, "cohesive_energy_eV_per_atom": 4.13, "band_gap_eV": 1.46, "gap_is_direct": true, "least_direct_gap_eV": 1.46, "density_g_per_cm3": 2.37, "volume_Å3_per_atom": 8.88, "magnetic_order": "antiferromagnetic", "kind_of_order_is_decided_in_this_method": true, "net_moment_μB_per_formula_unit": 0.0, "covalent_groups_of_non_metals_per_formula_unit": {"C4H4N2": 1, "H2O": 4}, "dimensions_of_bonding": 0, "is_polar": false, "nearest_neighbours_Å": {"H–O": 0.99, "H–C": 1.08, "N–C": 1.33, "H–F": 1.58, "Cu–F": 1.91}, "neighbours": {"N": "2 C at 1.33 and 1.34 Å (117° apart) and 1 Cu at 2.36 Å", "H1, H2, H3 and H4": "1 O at 0.99 Å, facing 1 F at 1.58 to 1.62 Å (O–H···F 166 to 172°)", "H5 and H6": "1 C at 1.08 to 1.09 Å", "Cu": "2 F at 1.91 Å, 3 O (1 at 1.96, 1 at 1.97 and 1 at 2.54 Å) and 1 N at 2.36 Å [CuF₂O₃N octahedron, uneven bonds, angles 86 to 96°]", "C1 and C2": "1 H at 1.08 to 1.09 Å, 1 N at 1.33 to 1.34 Å and 1 C at 1.39 Å (N–C–C 121 to 122°)", "O1": "2 H at 0.99 Å (105° apart) and 2 Cu at 1.97 and 2.54 Å (Cu–O–Cu 94°)", "O2": "2 H at 0.99 Å (104° apart) and 1 Cu at 1.96 Å", "F1 and F2": "2 H at 1.58 to 1.62 Å (bonded to other atoms) and 1 Cu at 1.91 Å"}, "shortest_distances_of_other_pairs_Å": {"Cu–Cu": 3.33}, "lowest_mixture_of_other_formulas": [{"formula": "NH4HF2", "space_group": "Pmna", "share_of_atoms": 0.476, "formation_energy_eV_per_atom": -1.183, "structure_is_from": "the Materials Project"}, {"formula": "CO2", "space_group": "Pa-3", "share_of_atoms": 0.125, "formation_energy_eV_per_atom": -1.384, "structure_is_from": "the Materials Project"}, {"formula": "(H3O)F", "space_group": "Pnma", "share_of_atoms": 0.119, "formation_energy_eV_per_atom": -1.363, "structure_is_from": "the Materials Project"}, {"formula": "NH4HCO3", "space_group": "Pccn", "share_of_atoms": 0.119, "formation_energy_eV_per_atom": -0.965, "structure_is_from": "the Materials Project"}, {"formula": "C", "share_of_atoms": 0.089}, {"formula": "Cu", "share_of_atoms": 0.071}], "energy_above_that_mixture_meV_per_atom": 156}, "measured": ["The calculation began from the structure of COD 7115974 (Lanza et al., Chemical Communications, 2014, doi:10.1039/C4cc06696K).", "Measured: volume 9.65 Å³/atom (298 K, diffraction)."], "notes_on_the_results": {"notes": ["DFT reaches this structure both by itself and after a learned potential has taken the relaxation's first steps. No distortion of lower symmetry was looked for, except any that an order of spins or orbitals brings, so the crystal may be unstable against one.", "Some of its opposed spins lie within one molecule or ion, so they may only be paired there, with no long-range order.", "Its volume ends 8% smaller than in the measured structure from which it began. The calculation leaves out thermal and zero-point expansion.", "Through its 1 N, 3 O and 2 F, Cu shares an edge with 1 Cu. That count leaves out C.", "The strongest bonds, judged by their lengths, form separate Cu₂C₄O₄N₂H₁₂F₄ groups, and the shortest contact between those is H–F at 1.58 Å. Between atoms other than H it is Cu–O at 2.54 Å.", "The relaxed crystal is itself among the listed phases, and the Materials Project or the COD lists a sample in its space group.", "The band gap is direct, at the zone-boundary point k = (1, 0, −0.5). The valence bands are as high at Γ, to within 0.01 eV. Here k is in the reciprocal axes of the conventional cell."]}, "run_times": {"relaxation_and_ground_state": ["The learned potential PET-MAD, first guess at the structure, which DFT may not use (56 atoms): 23 s on 4 vCPUs (AMD EPYC).", "r²SCAN+rVV10 single point, 24 runs: from 7 s (56 atoms, 15 k-points, light settings) to 41 s (112 atoms, 24 k-points, spin-polarised, light settings) on 16 vCPUs, summing to 7.7 min.", "r²SCAN+rVV10 relaxation, 9 runs (56 atoms, spin-polarised): from 17 s (25 k-points, 2 steps) to 83 s (20 k-points, 15 steps) on 16 vCPUs (AMD EPYC), summing to 7.0 min.", "r²SCAN+rVV10 single point with band energies, 2 runs (56 atoms, 75 k-points, spin-polarised): 62 s (bands at 67 k-points) and 69 s (bands at 87 k-points) on 16 vCPUs (AMD EPYC).", "Together these used 4.5 vCPU-hours."]}}